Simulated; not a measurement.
{"material": "amorphous SiO₂/largely crystalline HfO₂ with an oxide layer of 75% Sr and 25% Tc", "family": "dipole layers between amorphous silica and largely crystalline hafnia", "design": {"dopant": "Tc", "codopant": "Sr", "share": 75}, "added_cations_1e14_per_cm2": {"Sr": 5.44, "Tc": 1.81}, "method": "Learned potentials made this structure. NEP89 quenched the two films, and PET-MAD relaxed them, and then, with every mass set to 25 u, melted the middle of the stack at 5000 K, held it at 3200 K for 4.5 ps, cooled it to 1400 K in 9 ps and then to 100 K, and relaxed it. r²SCAN at 500 eV (PAW, Γ point, dipole correction) then relaxed it for up to 12 steps, towards 0.12 eV/Å. Atoms tagged 0 stayed where the potentials put them, and those tagged 2 moved as one body. The undoped stacks' and crystalline oxides' values were calculated beforehand in the DFT code, with the same PAW files. A threshold shift is the vacuum step of a blank, which is the same stack with a layer of HfO₂, less this stack's. In trials with Tc alone, no chain of bonds joined the silica to the hafnia in 8 of 11 cells. The shift of such a cell is that of two separate faces with the oxide between them, and not of a bonded gate stack.", "check_against_measurements": "This method missed its check: for six elements, differences between mean shifts were 0.32 V off, where 0.25 was allowed and predicting no change gives 0.44. That supports a large change's direction, and not its size. The other quantities are unchecked. Measured with Sr alone, in other stacks: the most negative of five caps of unknown dose (Kirsch et al., Applied Physics Letters, 2008), whose shifts were 0.25 to 0.6 V in size (Sivasubramani et al., VLSI Symposium 2007). No measured shift was compared for Tc.", "limits": "There is no silicon channel, gate metal or fixed charge, and the layer was put at the interface by hand. The potentials have no explicit long-range electrostatics. PET-MAD's energies favour large dipoles more than r²SCAN's do, so it probably exaggerates differences between layers. The slab's free faces can set its gap. The melt's height is fixed by an assumed volume for each oxide, which the added thickness mostly repeats.", "note": "This is one small glass. Its step scatters from glass to glass by 0.6 to 1.2 V, depending on the layer, so only the mean of many is a prediction. A state's shares are as the DFT code divides it among the atoms, and another division would give other shares.", "zero_of_the_shifts": "The blank only adds HfO₂ to HfO₂, which should shift nothing, yet its vacuum step lies 0.26 ± 0.05 V from that of the stack with no layer, for an unknown cause. So the zero of these shifts is unsure by about that much, and those from the blank were mostly more negative than the measured ones.", "threshold_shift_of_all_cells_V": {"mean": -0.883, "standard_error": 0.09, "cells": 110, "mean_from_the_stack_with_no_layer": -0.602}, "r2SCAN": {"vacuum_step_hafnia_less_silica_eV": 0.646, "slab_gap_eV": 0.835, "highest_filled_state_shares": {"O": 0.95, "Si": 0.0, "Hf": 0.05, "Sr": 0.0, "Tc": 0.0}, "lowest_empty_state_shares": {"O": 0.48, "Si": 0.0, "Hf": 0.03, "Sr": 0.0, "Tc": 0.49}, "threshold_shift_V": -1.612, "largest_force_left_eV_per_angstrom": 0.058, "dopants": {"Sr": {"effective_coordination_number": 5.49, "oxygen_bond_angstrom": 2.558, "share_of_its_oxygens_on_Si": 0.44, "share_of_its_oxygens_on_Hf": 0.56}, "Tc": {"effective_coordination_number": 4.6, "oxygen_bond_angstrom": 1.769, "share_of_its_oxygens_on_Si": 0.1, "share_of_its_oxygens_on_Hf": 0.7}}, "Si_O_Si_bridges": 41, "oxygens_on_one_Si": 13, "O_O_bonds": 0}, "HSE06_on_that_structure": {"vacuum_step_hafnia_less_silica_eV": 0.698, "slab_gap_eV": 1.598}, "structure_from_the_learned_potentials": {"cell_angstrom": [10.5, 10.5, 30.0], "elements": "O Si Si Si O O O Si O O O O O O O Si O O Si Si O O Si O O Si O O Si O Si O Si O Si O O O Si O O O O O Si Si O O O Si O O O O Si O O Si O O O O O Si O Si O Si Si Si O O O O Hf O O O Hf Hf O Hf O Hf Hf O O Hf O O O O Hf O O O O Hf Hf O O O Hf O O Hf O O O O Hf O Hf Hf O O Hf Hf Hf O O O O O O O O O Hf O O Hf Hf Hf Hf O O O O Hf O O O O O O Sr Tc Sr O O Sr O Sr O Sr O O Tc O O O O O Sr", "tags": "000101011001010100111011011100010111100000010000100101010111101011000101121212111112222212121112122222221121222112121211212212111121221211222111111111111111111111111", "positions_angstrom": [[7.743, 0.365, 5.646], [9.655, 6.299, 8.265], [7.18, 1.645, 6.521], [8.291, 6.163, 11.296], [1.966, 5.513, 5.848], [2.328, 3.58, 9.66], [10.245, 7.582, 7.48], [1.771, 8.919, 10.248], [2.958, 1.419, 10.86], [6.762, 8.245, 5.452], [7.498, 1.3, 8.099], [0.896, 2.523, 11.322], [8.402, 5.485, 7.614], [0.91, 8.902, 13.355], [0.429, 5.288, 8.187], [2.315, 2.129, 12.224], [3.124, 0.401, 6.873], [3.268, 7.054, 7.611], [0.73, 10.346, 12.744], [7.266, 3.797, 12.969], [5.744, 8.92, 14.67], [9.973, 4.476, 5.895], [5.112, 6.874, 11.264], [1.67, 7.426, 10.564], [5.882, 6.712, 7.439], [8.052, 5.259, 15.728], [6.828, 6.911, 11.358], [7.245, 10.089, 10.162], [1.796, 0.036, 7.743], [5.55, 1.588, 6.322], [4.544, 6.226, 8.197], [1.032, 10.068, 11.088], [3.195, 3.532, 8.289], [9.164, 6.354, 9.85], [4.331, 4.476, 13.235], [3.007, 3.483, 12.754], [1.889, 0.938, 13.224], [1.057, 1.199, 8.637], [6.973, 10.341, 8.648], [4.412, 6.795, 5.312], [4.245, 4.676, 7.815], [9.366, 8.758, 5.46], [4.045, 2.17, 8.398], [4.351, 5.716, 12.158], [7.913, 9.271, 6.041], [8.308, 4.665, 6.217], [7.144, 5.593, 5.414], [2.264, 9.379, 8.788], [7.936, 4.604, 11.684], [2.872, 6.86, 6.033], [5.365, 10.351, 8.29], [4.743, 6.377, 9.758], [7.734, 9.245, 7.69], [4.563, 8.304, 11.636], [6.051, 6.814, 5.827], [5.654, 3.589, 12.831], [7.751, 3.126, 6.191], [8.743, 1.338, 14.012], [6.012, 2.796, 18.519], [1.216, 1.574, 16.238], [7.599, 0.288, 14.525], [1.903, 3.441, 7.277], [9.517, 6.569, 12.303], [0.908, 4.65, 6.754], [9.414, 2.18, 15.176], [7.263, 9.216, 15.028], [0.64, 10.018, 6.772], [0.274, 8.526, 6.28], [4.538, 0.976, 7.44], [1.71, 2.026, 9.946], [1.712, 7.989, 5.642], [7.946, 2.334, 12.981], [3.84, 2.131, 15.335], [2.168, 5.753, 22.866], [7.383, 4.047, 19.329], [10.142, 2.258, 22.66], [9.401, 0.556, 17.303], [2.169, 9.254, 22.869], [4.907, 5.733, 20.508], [2.112, 8.05, 19.314], [8.269, 8.374, 14.052], [0.62, 6.256, 16.783], [3.562, 7.182, 20.307], [3.635, 9.252, 24.267], [6.299, 0.509, 23.165], [7.415, 2.26, 22.867], [4.887, 5.758, 22.682], [6.299, 7.507, 23.165], [8.899, 4.03, 20.777], [4.93, 0.506, 24.639], [4.19, 5.052, 14.7], [7.745, 4.009, 24.683], [7.254, 7.314, 18.131], [3.127, 10.033, 16.195], [6.102, 4.09, 20.982], [7.412, 9.259, 22.87], [3.233, 9.646, 19.623], [3.635, 2.252, 24.267], [8.892, 2.257, 24.247], [10.184, 7.508, 24.614], [7.744, 0.51, 24.682], [10.14, 5.756, 22.66], [3.634, 5.752, 24.264], [4.887, 9.258, 22.683], [0.689, 5.958, 19.089], [9.944, 2.164, 20.53], [2.487, 7.502, 24.683], [5.823, 0.29, 20.839], [2.487, 4.002, 24.682], [4.93, 7.504, 24.64], [1.055, 0.502, 23.148], [8.503, 9.007, 18.86], [9.899, 2.691, 17.107], [1.055, 4.002, 23.145], [0.719, 0.515, 21.071], [2.486, 0.502, 24.688], [1.613, 4.182, 19.157], [8.892, 5.756, 24.247], [9.734, 6.004, 20.609], [0.985, 3.941, 21.003], [10.185, 4.004, 24.615], [7.692, 9.069, 16.596], [10.182, 0.507, 24.615], [4.93, 4.006, 24.641], [6.029, 7.372, 21.082], [4.888, 2.259, 22.684], [3.351, 1.767, 17.972], [5.87, 8.662, 18.699], [4.954, 9.026, 20.452], [0.881, 7.739, 20.941], [2.17, 2.251, 22.869], [9.823, 9.399, 20.633], [1.054, 7.503, 23.145], [8.891, 9.257, 24.247], [10.078, 7.517, 14.037], [7.414, 5.758, 22.868], [3.546, 4.394, 19.44], [5.904, 5.723, 18.754], [7.745, 7.507, 24.682], [6.299, 4.008, 23.166], [10.14, 9.257, 22.66], [2.285, 7.227, 17.428], [8.84, 7.677, 21.007], [6.96, 6.271, 16.37], [0.48, 9.359, 18.664], [9.45, 5.965, 15.292], [1.041, 5.285, 11.099], [9.643, 9.301, 17.391], [3.593, 7.71, 15.114], [8.388, 4.129, 16.848], [9.795, 0.508, 13.042], [4.854, 4.261, 17.015], [8.312, 5.888, 19.153], [6.367, 9.729, 12.216], [8.696, 2.529, 18.767], [4.314, 2.105, 20.331], [8.714, 0.565, 20.556], [1.266, 6.754, 14.924], [2.885, 1.211, 16.419], [0.675, 2.417, 18.855], [0.837, 4.271, 17.084], [9.549, 7.348, 17.462], [10.276, 9.012, 15.787], [7.46, 4.601, 14.352], [7.079, 0.568, 18.67]]}, "structure_after_r2SCAN": {"cell_angstrom": [10.5, 10.5, 30.0], "elements": "O Si Si Si O O O Si O O O O O O O Si O O Si Si O O Si O O Si O O Si O Si O Si O Si O O O Si O O O O O Si Si O O O Si O O O O Si O O Si O O O O O Si O Si O Si Si Si O O O O Hf O O O Hf Hf O Hf O Hf Hf O O Hf O O O O Hf O O O O Hf Hf O O O Hf O O Hf O O O O Hf O Hf Hf O O Hf Hf Hf O O O O O O O O O Hf O O Hf Hf Hf Hf O O O O Hf O O O O O O Sr Tc Sr O O Sr O Sr O Sr O O Tc O O O O O Sr", "tags": "000101011001010100111011011100010111100000010000100101010111101011000101121212111112222212121112122222221121222112121211212212111121221211222111111111111111111111111", "positions_angstrom": [[7.743, 0.365, 5.646], [9.655, 6.299, 8.265], [7.18, 1.645, 6.521], [8.396, 5.85, 11.178], [1.966, 5.513, 5.848], [2.35, 3.542, 9.684], [10.245, 7.582, 7.48], [1.714, 8.678, 10.103], [2.979, 1.24, 10.734], [6.762, 8.245, 5.452], [7.498, 1.3, 8.099], [0.978, 2.359, 11.375], [8.402, 5.485, 7.614], [1.102, 8.487, 13.128], [0.429, 5.288, 8.187], [2.376, 1.81, 12.171], [3.124, 0.401, 6.873], [3.268, 7.054, 7.611], [0.841, 9.955, 12.612], [7.452, 3.394, 12.673], [5.95, 8.587, 14.523], [9.973, 4.476, 5.895], [5.227, 6.581, 11.31], [1.756, 7.175, 10.371], [5.882, 6.712, 7.439], [8.293, 4.775, 15.449], [6.892, 6.498, 11.376], [7.169, 10.064, 10.174], [1.796, 0.036, 7.743], [5.55, 1.588, 6.322], [4.544, 6.226, 8.197], [1.002, 9.806, 10.961], [3.195, 3.532, 8.289], [9.076, 6.413, 9.776], [4.544, 4.041, 13.082], [3.166, 3.095, 12.744], [2.01, 0.539, 13.086], [1.057, 1.199, 8.637], [6.973, 10.341, 8.648], [4.412, 6.795, 5.312], [4.245, 4.676, 7.815], [9.366, 8.758, 5.46], [4.045, 2.17, 8.398], [4.389, 5.295, 12.006], [7.913, 9.271, 6.041], [8.308, 4.665, 6.217], [7.144, 5.593, 5.414], [2.264, 9.379, 8.788], [8.078, 4.243, 11.411], [2.872, 6.86, 6.033], [5.365, 10.351, 8.29], [4.765, 6.397, 9.755], [7.734, 9.245, 7.69], [4.674, 7.906, 11.958], [6.051, 6.814, 5.827], [5.827, 3.188, 12.549], [7.751, 3.126, 6.191], [8.873, 0.955, 13.775], [6.313, 2.211, 18.2], [1.509, 1.111, 15.841], [7.739, -0.066, 14.353], [1.903, 3.441, 7.277], [9.676, 6.134, 12.155], [0.908, 4.65, 6.754], [9.632, 1.804, 14.867], [7.488, 8.826, 14.817], [0.64, 10.018, 6.772], [0.274, 8.526, 6.28], [4.538, 0.976, 7.44], [1.734, 2.0, 9.933], [1.712, 7.989, 5.642], [8.071, 1.901, 12.699], [4.161, 1.487, 14.911], [2.472, 5.165, 22.527], [7.694, 3.474, 19.01], [10.445, 1.67, 22.321], [9.75, -0.01, 16.932], [2.473, 8.666, 22.53], [5.22, 5.157, 20.2], [2.419, 7.437, 18.963], [8.473, 8.02, 13.809], [0.898, 5.723, 16.385], [3.85, 6.575, 19.946], [3.938, 8.664, 23.928], [6.603, -0.079, 22.826], [7.718, 1.672, 22.528], [5.19, 5.17, 22.344], [6.603, 6.919, 22.826], [9.214, 3.438, 20.432], [5.233, -0.082, 24.3], [4.496, 4.616, 14.545], [8.049, 3.421, 24.344], [7.557, 6.748, 17.87], [3.343, 9.498, 15.929], [6.393, 3.502, 20.64], [7.715, 8.671, 22.531], [3.513, 9.048, 19.258], [3.938, 1.664, 23.928], [9.195, 1.669, 23.908], [10.487, 6.92, 24.275], [8.047, -0.078, 24.343], [10.444, 5.168, 22.321], [3.937, 5.164, 23.926], [5.19, 8.67, 22.344], [1.01, 5.427, 18.698], [10.257, 1.583, 20.195], [2.79, 6.914, 24.344], [6.095, -0.291, 20.472], [2.79, 3.414, 24.344], [5.234, 6.916, 24.301], [1.358, -0.086, 22.809], [8.825, 8.464, 18.571], [10.17, 2.189, 16.793], [1.358, 3.414, 22.806], [1.025, -0.061, 20.711], [2.79, -0.086, 24.349], [1.91, 3.635, 18.804], [9.195, 5.168, 23.908], [10.059, 5.436, 20.275], [1.304, 3.397, 20.639], [10.488, 3.416, 24.276], [7.996, 8.595, 16.342], [10.486, -0.081, 24.276], [5.234, 3.418, 24.302], [6.328, 6.788, 20.726], [5.191, 1.671, 22.345], [3.642, 1.317, 17.574], [6.175, 8.104, 18.387], [5.224, 8.452, 20.128], [1.18, 7.159, 20.578], [2.473, 1.663, 22.53], [10.128, 8.837, 20.339], [1.358, 6.915, 22.806], [9.194, 8.669, 23.908], [10.237, 7.128, 13.826], [7.717, 5.17, 22.529], [3.842, 3.836, 19.07], [6.227, 5.139, 18.437], [8.048, 6.919, 24.343], [6.603, 3.42, 22.827], [10.443, 8.669, 22.321], [2.541, 6.712, 16.995], [9.143, 7.098, 20.66], [7.225, 5.811, 16.073], [0.815, 8.824, 18.344], [9.68, 5.501, 15.0], [1.655, 5.221, 11.751], [9.969, 8.755, 17.148], [3.909, 7.223, 14.786], [8.643, 3.648, 16.562], [9.9, 0.068, 12.872], [5.125, 3.692, 16.784], [8.637, 5.307, 18.835], [6.148, 9.781, 12.228], [8.985, 1.941, 18.413], [4.606, 1.543, 20.014], [9.018, 0.001, 20.221], [1.506, 6.115, 14.392], [3.16, 0.688, 16.053], [0.972, 1.871, 18.486], [1.101, 3.757, 16.709], [9.807, 6.813, 17.174], [10.673, 8.387, 15.562], [7.67, 4.15, 14.074], [7.357, -0.009, 18.343]]}, "run_times": ["melt and quench of 2 cells with the learned potential PET-MAD, 64 runs (165 atoms): 2,570 to 5,866 s each on 4 vCPUs (AMD EPYC, Intel Xeon).", "r²SCAN relaxation, 127 runs (165 atoms): 171 to 1,228 s each on 16 vCPUs (AMD EPYC, Intel Xeon).", "HSE06 single point, 4 runs (165 atoms): 699 to 2,235 s each on 16 vCPUs (AMD EPYC, Intel Xeon)."]}